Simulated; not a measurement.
{"formula": "VW2Se2S4", "space_group": "P3m1", "property": "phonon spectrum", "method": {"name": "harmonic phonons by finite displacements in r²SCAN+rVV10", "program": "Our DFT code for the forces and phonopy 4.13 for the interpolation, with our own scripts for the force constants and sums", "known_error": "In our tests of r²SCAN, 11 of 136 crystals with a measured structure had an imaginary mode, and in 7 crystals whose lowest mode was at 20i to 73i cm⁻¹, VASP's lay within 9 cm⁻¹ of it."}, "notes": ["The force constants are from frozen waves at 8 distinct wavevectors, on a superlattice that is at least 11 Å across. The softest waves were calculated again with more k-points.", "The electrons are smeared by 0.15 eV, which weakens any anomaly that comes from the Fermi surface.", "The zone's boundary is listed only where a wave doubles the cell.", "The k-points can move a metal's low modes far: in our tests a denser mesh raised one by half in one metal, and made a large imaginary one real in another.", "The spectrum is that of this magnetic state, and weak moments that the real metal lacks could hide an instability.", "The dispersion's lines are in the reciprocal axes of the conventional cell, and run from Γ up to the wave that doubles the primitive cell. A point with * is interpolated, which is least sure for the lowest branches, and can make a real mode imaginary.", "A negative frequency is an imaginary one.", "The values leave out spin–orbit coupling.", "The remaining notes are on the crystal's structure and ground state.", "r²SCAN+rVV10 can choose the wrong magnetic order, or give one to a crystal that really has none."], "caution": "Some of these results are doubtful; see the notes after them.", "structure": {"cell": {"a": 3.212, "c": 19.498}, "sites": [["V", "1a", 0, 0, 0], ["W", "1a", 0, 0, 0.3546], ["W", "1b", "1/3", "2/3", 0.6732], ["Se", "1b", "1/3", "2/3", 0.0828], ["Se", "1b", "1/3", "2/3", 0.9172], ["S", "1a", 0, 0, 0.5938], ["S", "1a", 0, 0, 0.7527], ["S", "1b", "1/3", "2/3", 0.2752], ["S", "1b", "1/3", "2/3", 0.434]], "relaxed_in": "r²SCAN+rVV10", "starting_structure": "a calculated one from the Alexandria database"}, "values": {"has_imaginary_modes": true, "most_imaginary_frequency_cm-1": -10, "most_imaginary_at": "A", "highest_frequency_cm-1": 433, "optical_frequencies_at_gamma_cm-1": [2, 2, 21, 21, 35, 38, 133, 133, 232, 283, 283, 292, 292, 293, 293, 350, 350, 350, 350, 378, 419, 422, 431, 433], "frequencies_at_zone_boundary_cm-1": {"A": [-10, -10, 12, 12, 19, 20, 20, 22, 42, 133, 133, 232, 283, 283, 292, 292, 293, 293, 350, 350, 350, 350, 378, 419, 422, 431, 433], "M": [116, 128, 129, 130, 141, 143, 157, 170, 172, 173, 194, 215, 295, 296, 317, 318, 334, 335, 339, 342, 353, 365, 366, 367, 368, 405, 405], "L": [116, 128, 129, 130, 141, 144, 157, 170, 172, 173, 194, 215, 295, 296, 317, 318, 334, 335, 339, 342, 353, 365, 366, 367, 368, 405, 405]}, "dispersion_cm-1": {"(ζ, 0, 0)": {"ζ = 0": [0, 0, 0, 2, 2, 21, 21, 35, 38, 133, 133, 232, 283, 283, 292, 292, 293, 293, 350, 350, 350, 350, 378, 419, 422, 431, 433], "ζ = 1/4*": [66, 80, 82, 87, 97, 99, 137, 138, 144, 147, 179, 203, 298, 305, 306, 326, 331, 332, 340, 342, 343, 351, 352, 388, 390, 411, 414], "ζ = 1/2": [116, 128, 129, 130, 141, 143, 157, 170, 172, 173, 194, 215, 295, 296, 317, 318, 334, 335, 339, 342, 353, 365, 366, 367, 368, 405, 405]}, "(ζ, ζ, 0)": {"ζ = 0": [0, 0, 0, 2, 2, 21, 21, 35, 38, 133, 133, 232, 283, 283, 292, 292, 293, 293, 350, 350, 350, 350, 378, 419, 422, 431, 433], "ζ = 1/3": [138, 140, 141, 143, 148, 150, 170, 178, 180, 180, 194, 198, 276, 320, 329, 330, 331, 347, 348, 348, 348, 352, 353, 354, 356, 393, 394], "ζ = 1/2": [116, 128, 129, 130, 141, 143, 157, 170, 172, 173, 194, 215, 295, 296, 317, 318, 334, 335, 339, 342, 353, 365, 366, 367, 368, 405, 405]}, "(0, 0, ζ)": {"ζ = 0": [0, 0, 0, 2, 2, 21, 21, 35, 38, 133, 133, 232, 283, 283, 292, 292, 293, 293, 350, 350, 350, 350, 378, 419, 422, 431, 433], "ζ = 1/4*": [-9, -9, 10, 10, 11, 20, 20, 29, 41, 133, 133, 232, 283, 283, 292, 292, 293, 293, 350, 350, 350, 350, 378, 419, 422, 431, 433], "ζ = 1/2": [-10, -10, 12, 12, 19, 20, 20, 22, 42, 133, 133, 232, 283, 283, 292, 292, 293, 293, 350, 350, 350, 350, 378, 419, 422, 431, 433]}}, "density_of_states": {"bin_width_cm-1": 25, "percent_of_modes": [0, 2, 2, 4, 7, 12, 10, 5, 3, 0, 0, 4, 10, 20, 12, 3, 7, 0], "percent_imaginary": "<0.1"}, "mean_frequency_cm-1": null, "zero_point_energy_meV_per_atom": null, "vibrational_entropy_J_per_K_mol_atoms": null, "isochoric_heat_capacity_J_per_K_mol_atoms": null}, "ground_state": {"method": "r²SCAN+rVV10", "program": "our DFT code", "energy_above_hull_meV_per_atom": 25, "magnetic_order": "ferromagnetic", "kind_of_order_is_decided_in_this_method": false}, "notes_on_the_results": {"notes": ["There are imaginary modes at 1 of the 8 wavevectors that were calculated. The lowest calculated mode is 10i cm⁻¹ at A. It has 45% of its kinetic energy on W, 30% on Se and 16% on S, and moves the atoms mostly perpendicular to c. So in r²SCAN the crystal would distort at 0 K, but that functional can invent such a mode in a magnetic metal. In our test it gave a stable ferromagnet (hcp Co) a mode of about 250i cm⁻¹ in two codes, where PBEsol has a real one at 266 cm⁻¹.", "The sums over the modes don't count as values, since they need every mode to be real. With every imaginary mode taken as a real one of the same size, the sums over the zone give a mean frequency of 254 cm⁻¹, a zero-point energy of 47.2 meV per atom, and at 298 K an entropy of 24.9 and a heat capacity of 21.7 J/(K·mol of atoms). The lowest gap in the spectrum runs from 232 to 276 cm⁻¹.", "It's calculated as a metal, without LO–TO splitting, so if the real crystal has a gap, the top of each band of modes may be too low.", "The forces are those of its calculated ferromagnetic order at 0 K.", "The remaining notes are on the crystal's structure and ground state.", "The magnetic order is undecided, since the lowest states are too close to rank with confidence.", "The V ions lie on a symmetry axis and, by a rough count from the net moment, may have their d level partly filled, and no run started from a Jahn–Teller distortion that alternates from ion to ion. So r²SCAN+rVV10 could have missed a gap that needs such a distortion, or an order of the orbitals or charges.", "Calculated moments can open a gap as narrow as this crystal's in one that is really a metal, as r²SCAN's do in TaSe₂, though a real gap may also be wider."]}, "run_times": {"this_property": ["Our DFT code, r²SCAN+rVV10 single point, 117 runs (spin-polarised): from 45 s (9 atoms, 1,800 k-points) to 8.9 min (54 atoms, 108 k-points) on 16 vCPUs, summing to 6.5 h.", "phonopy, phonon spectrum and thermal properties from given force constants (9 atoms): 2 s on 4 vCPUs (AMD EPYC).", "phonopy, phonon density of states from given force constants (9 atoms): 2 s on 4 vCPUs (AMD EPYC).", "phonopy, phonon dispersion from given force constants (9 atoms): 1 s on 4 vCPUs (AMD EPYC).", "Together these used 105 vCPU-hours."]}}